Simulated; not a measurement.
{"formula": "Ag2HgSnSe4", "space_group": "Pmn2_1", "property": "Bader charges", "method": {"name": "r²SCAN+rVV10, with Bader's analysis of the density", "program": "our DFT code", "known_error": "In our tests on over 100 crystals, our DFT code's and VASP's mean charges of an element differed by 0.01 e in the median, and by about 0.3 e at most, in perchlorates, where our DFT code's match a calculation with all the electrons."}, "notes": ["A Bader charge is not an oxidation state: in a salt it's usually smaller, and in an alloy it also counts how the atoms share the space.", "Our own script averages the atoms' charges, and gives any maximum of the density on a bond between two like atoms of a non-metal or metalloid to those atoms.", "Electrons between the atoms, as in an electride, count as an atom's unless the density has a maximum there.", "The values leave out spin–orbit coupling.", "The remaining notes are on the crystal's structure and ground state.", "r²SCAN+rVV10 puts Cu's and Ag's filled d levels too high, so such a compound's gap is typically 0.6 to 1.1 eV too narrow, and can close."], "structure": {"cell": {"a": 8.389, "b": 7.449, "c": 7.073}, "sites": [["Ag", "4b", 0.2438, 0.1795, 0], ["Hg", "2a", 0, 0.3515, 0.47], ["Sn", "2a", 0, 0.6681, 0.9794], ["Se", "2a", 0, 0.3491, 0.853], ["Se", "2a", 0, 0.6825, 0.3411], ["Se", "4b", 0.2555, 0.1562, 0.3665]], "relaxed_in": "r²SCAN+rVV10", "starting_structure": "a measured one from the Crystallography Open Database"}, "values": {"mean_charges_e": {"Ag": 0.33, "Hg": 0.44, "Sn": 1.27, "Se": -0.59}, "mean_basin_volumes_Å3": {"Ag": 23.8, "Hg": 26.8, "Sn": 21.7, "Se": 31.2}}, "ground_state": {"method": "r²SCAN+rVV10", "program": "our DFT code", "energy_above_hull_meV_per_atom": 14, "magnetic_order": "none"}, "run_times": {"this_property": ["Our DFT code, r²SCAN+rVV10 single point with Bader charges (16 atoms, 200 k-points): 29 s on 16 vCPUs (AMD EPYC)."]}}